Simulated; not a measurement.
{"formula": "Y4Al2O9", "space_group": "P2_1/c", "property": "point defect", "of": {"defect": "Er on Y's site", "site": ["Y", "4e", 0.0232, 0.0956, 0.3064]}, "method": {"name": "r²SCAN supercell at one k-point, searched from several starting structures in PBEsol, corrected for its size, and set against HSE06's band edges, with the 4f electrons of Er held in the core, as many as Er³⁺ has", "program": "VASP 6.6.1, with our DFT code for the band edges and the permittivity, and pydefect 0.10.1 for the correction", "known_error": "This sort of defect wasn't checked systematically, but donors' levels deeper than 0.1 eV were 0.4 eV from measured ones on average, and anion vacancies' 0.6 eV; any level at which the 4f shell of Er gains or loses an electron is missing, and so is any charge that needs one; formation energies were 0.5 eV off for Schottky and Frenkel pairs, nearly all in halides, and a like calculation of neutral oxygen vacancies was 0.8 eV off."}, "notes": ["The 4f electrons of Er are held in the core, so any band edge, level or trapping that they would bring is left out.", "O₂ is taken as no richer than at 1000 K and 1 bar, and all else is at 0 K.", "An electron that might trap itself beside it wasn't sought. Only the nearest neighbours are listed, so longer bonds may be left out. HSE06 often makes so wide a gap too narrow, by a few tenths of an eV or, in the widest, by over 2 eV, so levels may lie further from one edge or both than is given, and one just inside the true gap may be missed. The edges' error also passes into the formation energies of charged states, and of those with a shallow or localised carrier.", "The remaining notes are on the crystal's structure and ground state.", "The gap in r²SCAN is typically 20 to 30% too narrow, by our tests."], "caution": "Some of these results are doubtful; see the notes after them.", "values": {"host_band_gap_eV": 6.04, "stable_charges": [0], "transition_levels": [], "formation_energy_with_fermi_level_at_valence_band_top_eV": {"0": 0.12}, "formation_energy_with_fermi_level_in_mid_gap_eV": 0.12, "growth_for_these_energies": {"favours_the_defect": "most", "chemical_potentials_from_elements_at_0_K_eV": {"Er": -8.28, "Y": -8.03}, "in_equilibrium_with": ["the phases into which the crystal would decompose, in its place", "solid YAlO₃ from the Materials Project", "solid ErAlO₃ from the Materials Project"]}}, "structure": {"cell": {"a": 7.373, "b": 10.47, "c": 11.136, "beta": 108.53}, "sites": [["Y", "4e", 0.0232, 0.0956, 0.3064], ["Y", "4e", 0.1624, 0.621, 0.5845], ["Y", "4e", 0.3394, 0.1272, 0.9382], ["Y", "4e", 0.476, 0.6098, 0.2146], ["Al", "4e", 0.217, 0.1798, 0.6277], ["Al", "4e", 0.3459, 0.6777, 0.886], ["O", "4e", 0.0738, 0.2349, 0.4807], ["O", "4e", 0.0777, 0.506, 0.3932], ["O", "4e", 0.2115, 0.0171, 0.653], ["O", "4e", 0.2107, 0.7366, 0.2526], ["O", "4e", 0.2309, 0.2387, 0.2687], ["O", "4e", 0.304, 0.5185, 0.8389], ["O", "4e", 0.3628, 0.731, 0.0378], ["O", "4e", 0.4334, 0.2391, 0.6163], ["O", "4e", 0.436, 0.5074, 0.608]], "relaxed_in": "r²SCAN", "starting_structure": "a measured one from the Crystallography Open Database"}, "ground_state": {"method": "r²SCAN", "program": "our DFT code", "energy_above_hull_meV_per_atom": 20, "magnetic_order": "none"}, "notes_on_the_results": {"notes": ["Charges from +2 to −2 were calculated, in a supercell of 120 atoms whose images lie 11.2 Å apart. There, at one mean-value k-point, away from Γ, VASP relaxed 19 defect structures with PBEsol, and then, with r²SCAN, the best at each charge that the defect held. A relaxation stops, often at its first step in the second functional, once it is predicted to gain under 4 meV more in the first or 8 meV in the second, and that gain is counted. One that runs out of steps may have up to 50 meV left. The size correction (after Kumagai and Oba) uses a static permittivity of 11.9 to 15.7 by axis. Of three sites it is on the one that is lowest at a charge of 0, by 0.01 and 0.03 eV in PBEsol. Its other charges were started only there, and on another site its levels may differ. Of the four sites that Y has, only three were calculated.", "Aligned by the mean electrostatic potential, HSE06's valence-band top lies 0.78 eV below r²SCAN's, and its conduction-band bottom 0.23 eV above r²SCAN's, whose gap is 5.03 eV with the supercell's settings. Unless it is said below, a deep level stays put while those edges move, so its depth changes by that edge's shift.", "At a charge of 0, it has 6 O at 2.18 to 2.34 Å, where Y had 6 O at 2.21 to 2.36 Å. At a charge of +1 the defect has the localised hole. 75% of its orbital is on one O, with 15% in all on two more O nearby. The first O's bond to Al, of 1.74 Å, lengthens by 0.04 Å, its 2 bonds to Y, of 2.25 to 2.62 Å, lengthen by between 0.13 and 0.46 Å, and its bond to Er, of 2.34 Å, lengthens by 0.15 Å. The O moves 0.31 Å relative to those neighbours.", "These energies put the crystal 20 meV per atom above its competing phases of other formulas, which is within the functional's error, so it is taken as level with them, which narrows the chemical potentials' range or fixes them.", "The following capture's numbers are only for information, and aren't settled, since the energy of one of its two charges isn't. At a charge of +1 the defect can capture an electron from the conduction-band bottom, which frees 5.01 eV. The atoms then move, by 4.1 amu^½ Å in mass-weighted distance, and give 1.47 eV to phonons, so the emission peaks at 3.54 eV. Of that relaxation, 0.35 eV is the correction for the cell's size, mostly for the ions' polarisation beyond it. The motion and its forces are only those within the cell. By the forces that set off that motion, the phonons' mean energy is 54 meV, and so the Huang–Rhys factor is 27. That makes the band 0.67 eV wide at half its height in the cold, and 0.75 eV at 300 K. The two states' parabolas cross 2.1 eV up, which is the classical barrier to capture without light. Any error in HSE06's gap passes into these energies.", "A hole traps itself beside it by 1.02 eV, and in the perfect crystal by 0.98 eV, so the defect hardly binds it, and the energy and levels at a charge of +1 aren't counted.", "These numbers aren't settled, and are only for information. With the Fermi level at the valence-band top, the formation energy came out at 1.03 eV at a charge of +2 and −0.90 eV at +1. A localised carrier's energy is from an orbital of the distorted cell without it, and moves with its band edge from r²SCAN to HSE06. Counted from the valence-band top, the runs put the level (+1/0) at 1.02 eV."]}, "run_times": {"this_property": ["Our DFT code, r²SCAN single point (60 atoms, 12 k-points): 19 s on 4 vCPUs (AMD EPYC 9R45).", "Our DFT code, HSE06 single point with band energies (60 atoms, 6 k-points, bands at 1 k-point): 3.1 min on 32 vCPUs (AMD EPYC).", "Our DFT code, r²SCAN single point with band energies (60 atoms, 24 k-points, bands at 4 k-points): 19 s on 16 vCPUs (AMD EPYC).", "Our DFT code, r²SCAN DFPT Γ-point phonons, permittivity and Born charges with their ground state (60 atoms, 12 k-points, further k-points of its own for the field's response): 4.7 min on 16 vCPUs (AMD EPYC).", "pydefect, finite-size charge corrections, 21 runs: 2 to 10 s each on 4 vCPUs, summing to 72 s.", "Its runs, timed or not, include those on the perfect crystal, and any on an element, but not those behind its hull of competing phases."]}}